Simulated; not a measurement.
{"formula": "ScTi2Co2", "space_group": "P4/mbm", "property": "optical response and colour of a metal", "method": {"name": "r²SCAN", "program": "dft", "known_error": "In our tests on 21 metals, its reflectance near 633 nm missed the measured one by 4 percentage points in the median, but by 19 to 28 in copper, TiN and AuAl₂, and in an earlier test by 38 in VN."}, "notes": ["The spectrum is that of independent particles, without local fields or spin–orbit coupling. The free electrons' damping isn't calculated, but taken as 0.1 eV. The transitions between bands are smeared by 0.1 eV, and their lifetimes, which would smooth peaks and dips, are left out.", "A reflectance is a flat surface's at normal incidence, and the colour is that of its mirror reflection in daylight. They and ε are means over polarisations. The film is free-standing and has that mean ε, and the sunlight is AM1.5G. The sphere is far smaller than the wavelength, and a value for a range is a mean over photon energy. The dip is the lowest clear local minimum from 390 to 750 nm, and its place is only rough.", "These are the figures of the magnetic order that is given, and can change much with that order. The plasma energy and colour can be far off if the moments are false.", "The lowest plasmon is taken as the first energy at which ε₁ rises through zero with an ε₂ under 2, or under 5 if that zero is sharp. The strongest peak of energy loss can lie far higher. Over 8 eV ε₁ often grazes zero, so the plasmon can be many eV wide, and another zero could have counted. Its energy hasn't been tested against measurement.", "The remaining notes are on the crystal's structure and ground state.", "r²SCAN puts the magnetic metals Cr, Fe and Co too low in energy beside many of their compounds, so one that has been made can seem unstable, most of all where that element is among its competing phases.", "r²SCAN can give a metal moments that are too large, or that the real one lacks, and can choose the wrong order."], "structure": {"cell": {"a": 7.126, "c": 2.975}, "sites": [["Sc", "2a", 0, 0, 0], ["Ti", "4h", 0.1538, 0.6538, 0.5], ["Co", "4g", 0.3639, 0.8639, 0]], "relaxed_in": "r²SCAN", "starting_structure": "a calculated one from the Alexandria database"}, "values": {"unscreened_plasma_energy_of_free_electrons_eV": 2.46, "least_unscreened_plasma_energy_over_polarisations_eV": 2.09, "polarisation_of_plasmon_and_onset": "along c", "lowest_plasmon_eV": 14.3, "interband_onset_eV": null, "reflectance_percent": {"450 nm": 56, "550 nm": 53, "633 nm": 52, "650 nm": 52}, "permittivity_at_633_nm": {"ε1": 5.7, "ε2": 23}, "dip_in_reflectance": {"wavelength_nm": 650, "reflectance_percent": 52}, "interband_ε2": {"0.5 eV": 62, "0.75 eV": 39, "1 eV": 34, "1.25 eV": 37, "1.5 eV": 32, "2 eV": 23, "3 eV": 20, "5 eV": 7.9}, "colour_CIELAB": {"L*": 78, "a*": 1, "b*": -2, "C*": 2}, "sunlight_absorbed_by_an_opaque_piece_percent": 43, "daylight_through_a_10_nm_film_percent": 19, "width_of_hyperbolic_range_eV": 0.0, "absorption_of_a_small_sphere_in_water_um2_per_um3": {"400 to 700 nm": 11, "700 to 1350 nm": 4.1}, "mean_interband_ε2_from_800_to_2500_nm": 39}, "ground_state": {"method": "r²SCAN", "program": "dft", "energy_above_hull_meV_per_atom": 192, "magnetic_order": "antiferromagnetic"}, "notes_on_the_results": {"notes": ["The free electrons' plasma energy is 2.46 eV (2.1 across c and 3.1 along c). The plasmon is given for light polarised along c, where the crystal conducts best. That polarisation's ε₁ first rises through zero at 0.74 eV, but with an ε₂ of 54 that is too damped to count as a plasmon. The lowest zero that is sharp, or has little loss, is the plasmon at 14.30 eV.", "For light polarised along c, the ε₂ of the transitions between bands is already over 1 at 0.3 eV, the lowest energy that is looked at, so no onset is given. A clear window, in which it stays under 1 just above the plasmon, is looked for only where the plasmon lies under 5 eV.", "At 633 nm, depending on the polarisation, it reflects 51% across c and 54% along c, a contrast of 3 points.", "The absorption of a small sphere of it in water has no strong, clear peak between 0.5 and 5 eV, but rises to 63 μm² per μm³ by 5 eV. The sphere's plasmon needs ε₁ near −3.5 and a small ε₂.", "From 1.25 eV to 1.76 eV, ε₁ is negative for one polarisation and positive for another, and that is the widest of several such stretches. But to count as hyperbolic it has to be larger in size than ε₂ in both, and no such range is 0.05 eV wide. Within that stretch it comes nearest at 1.48 eV, where ε is 7.1 + 34i across c and −6.5 + 32i along c."]}, "run_times": {"this_property": ["r²SCAN single point with independent-particle optics (10 atoms, 550 k-points, 275-point k-mesh for the optics, 167 bands, k·p interpolation between the k-points, spin-polarised): 88 s on 16 vCPUs (Intel Xeon)."]}}